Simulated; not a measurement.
{"formula": "RhSF", "space_group": "P3m1", "property": "point defect", "of": {"defect": "N on S's site"}, "method": {"name": "r²SCAN+rVV10 supercell at one k-point, searched from several starting structures in PBEsol, corrected for its size, and set against HSE06's band edges", "program": "VASP 6.6.1, with our DFT code for the band edges and the permittivity, and pydefect 0.10.1 for the correction", "known_error": "Twenty-four acceptors' levels were 0.26 eV from measured ones on average, and mostly too deep; formation energies were 0.5 eV off for Schottky and Frenkel pairs, nearly all in halides, and a like calculation of neutral oxygen vacancies was 0.8 eV off."}, "notes": ["Charges from +1 to −1 were calculated, in a supercell of 54 atoms whose images lie 9.8 Å apart. There, at one mean-value k-point, away from Γ, VASP relaxed nine defect structures with PBEsol, and then, with r²SCAN+rVV10, the best at each charge that the defect held. A relaxation stops, often at its first step in the second functional, once it is predicted to gain under 4 meV more in the first or 8 meV in the second, and that gain is counted. One that runs out of steps may have up to 50 meV left. The size correction (after Kumagai and Oba) uses a static permittivity of 5.0 to 17.5 by axis.", "F₂ and N₂ are taken as no richer than at 1000 K and 1 bar, and all else is at 0 K.", "The remaining notes are on the crystal's structure and ground state.", "In our tests on compounds of Rh, Ir, Pd, Pt or Au with oxygen or a halogen, the gap in r²SCAN+rVV10 was typically 30 to 50% narrower than HSE06's, which may itself be too wide."], "caution": "Some of these results are doubtful; see the notes after them.", "structure": {"cell": {"a": 3.276, "c": 4.817}, "sites": [["Rh", "1a", 0, 0, 0], ["S", "1b", "1/3", "2/3", 0.2467], ["F", "1c", "2/3", "1/3", 0.7524]], "relaxed_in": "r²SCAN+rVV10", "starting_structure": "a guess, made by putting other elements into another crystal's structure, and relaxing or resizing it with learned potentials"}, "values": {"host_band_gap_eV": 2.05, "stable_charges": [1, 0, -1], "transition_levels": [{"charges": "+1/0", "above_valence_band_eV": 0.63, "below_conduction_band_eV": 1.42}, {"charges": "0/-1", "above_valence_band_eV": 1.59, "below_conduction_band_eV": 0.46}], "formation_energy_with_fermi_level_at_valence_band_top_eV": {"+1": 1.54, "0": 2.17, "-1": 3.75}, "formation_energy_with_fermi_level_in_mid_gap_eV": 2.17, "growth_for_these_energies": {"favours_the_defect": "most", "chemical_potentials_from_elements_at_0_K_eV": {"N": -1.03, "S": -1.21}, "in_equilibrium_with": ["N₂ gas at 1000 K and 1 bar", "elemental Rh", "solid RhF₃ from the Materials Project"]}, "unpaired_electrons": {"+1": 0, "0": 1, "-1": 0}, "capture_of_a_carrier": {"charge_before": -1, "captures": "hole", "zero_phonon_line_eV": 1.59, "relaxation_energy_eV": 0.46, "mean_phonon_energy_meV": 53, "huang_rhys_factor": 8.7, "classical_barrier_to_nonradiative_capture_eV": 0.7, "emission_peak_if_radiative_eV": 1.13, "emission_width_at_300_K_eV": 0.42}}, "ground_state": {"method": "r²SCAN+rVV10", "program": "our DFT code", "energy_above_hull_meV_per_atom": 0, "magnetic_order": "none"}, "notes_on_the_results": {"notes": ["Aligned by the mean electrostatic potential, HSE06's valence-band top lies 0.64 eV below r²SCAN+rVV10's, and its conduction-band bottom 0.24 eV above r²SCAN+rVV10's, whose gap is 1.17 eV with the supercell's settings. Unless it is said below, a deep level stays put while those edges move, so its depth changes by that edge's shift.", "At a charge of −1, it has 3 Rh at 1.99 Å, where S had 3 Rh at 2.23 Å, and lies 0.3 Å off the site. At a charge of 0, with one unpaired electron and 46% of the atoms' spin on one N, it has 3 Rh at 1.95 Å, where S had 3 Rh at 2.23 Å, and lies 0.5 Å off the site. At a charge of +1, it has 3 Rh at 1.89 Å, where S had 3 Rh at 2.23 Å, and lies 0.6 Å off the site.", "At a charge of −1 the defect can capture a hole from the valence-band top, which frees 1.59 eV. The atoms then move, by 1.9 amu^½ Å in mass-weighted distance, and give 0.46 eV to phonons, so the emission peaks at 1.13 eV. Of that relaxation, 0.08 eV is the correction for the cell's size, mostly for the ions' polarisation beyond it. The motion and its forces are only those within the cell. By the forces that set off that motion, the phonons' mean energy is 53 meV, and so the Huang–Rhys factor is 8.7. That makes the band 0.36 eV wide at half its height in the cold, and 0.42 eV at 300 K. The two states' parabolas cross 0.70 eV up, which is the classical barrier to capture without light. Any error in HSE06's gap passes into these energies. Stiff modes rule the phonons' mean energy, so the Huang–Rhys factor is a lower bound. In our tests in GaN, this method's emission peaks were 0.15 to 0.9 eV too low.", "These further numbers aren't settled. At a charge of 0 the search for a trapped hole found one that is bound by 1.17 eV, but only 22% of it lies on its leading atom. The distortion that traps the hole costs 0.29 eV, so that its light would peak at 0.59 eV.", "The level (+1/0) lies inside r²SCAN's own valence band, and would leave the gap if it moved with that edge to HSE06's. Only the nearest neighbours are listed, so longer bonds may be left out."]}, "run_times": {"this_property": ["Our DFT code, r²SCAN single point, 2 runs (3 atoms): 3 s (972 k-points) and 4 s (240 k-points) on 4 vCPUs.", "Our DFT code, r²SCAN single point with band energies, 3 runs (3 atoms, 240 k-points): from 3 s (bands at 17 k-points) to 6 s (bands at 193 k-points) on 4 vCPUs (AMD EPYC), summing to 13 s.", "Our DFT code, HSE06 single point with band energies (3 atoms, 384 k-points, bands at 3 k-points): 14 s on 16 vCPUs (Intel Xeon).", "Our DFT code, r²SCAN single point with band energies (3 atoms, 450 k-points, bands at 4 k-points): 7 s on 4 vCPUs (Intel Xeon).", "Our DFT code, r²SCAN DFPT Γ-point phonons, permittivity and Born charges with their ground state (3 atoms, 384 k-points, further k-points of its own for the field's response): 19 s on 4 vCPUs (Intel Xeon).", "pydefect, finite-size charge corrections, 16 runs: 2 to 3 s each on 4 vCPUs (Intel Xeon), summing to 33 s.", "Its runs, timed or not, include those on the perfect crystal, and any on an element, but not those behind its hull of competing phases."]}}